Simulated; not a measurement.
{"formula": "Tl3Ce2ScS6", "space_group": "C2/m", "property": "effective masses", "method": {"name": "r²SCAN+rVV10 without spin–orbit coupling or phonons, as the bare bands' conductivity masses, averaged over each edge's carriers at 300 K", "program": "The DFT code and BoltzTraP2 26.3.1"}, "notes": ["A carrier's mass is the harmonic mean over directions.", "The distance to the next band is the least at one k-point, among the states within 0.1 eV of the edge.", "A density-of-states mass is that of one band with both spins which would hold as many carriers.", "Spin–orbit coupling on its heavy atoms can change the masses markedly.", "The moments are held in their order, which a real crystal may have lost at 300 K. Another order, even of nearly the same energy, can halve or double a heavy mass.", "Values are capped at 50 mₑ. A heavier mass is only rough, and the interpolation's noise can make it far too light.", "Coordinates of k are in the reciprocal axes of the conventional cell.", "The remaining notes are on the crystal's structure and ground state.", "r²SCAN leaves the 4f electron of trivalent Ce at the Fermi level, which can make an insulator a metal. A partly filled 4f shell has several states in r²SCAN, and a calculation can end in one that is up to 0.1 eV per atom above the lowest.", "Beside the open 4f shell of trivalent Ce, Eu or Yb, the gap in r²SCAN+rVV10 usually opens at the 4f levels, and was 4 to 8 times too narrow in our tests on five oxides.", "r²SCAN+rVV10 can choose the wrong magnetic order, or give one to a crystal that really has none."], "caution": "Some of these results are doubtful; see the notes after them.", "values": {"electron_mass_mₑ": 3.5, "electron_masses_by_direction_mₑ": {"at 5° from [101]": 2.2, "along b": 4.4, "at 11° from [10−1]": 5.3}, "electron_density_of_states_mass_mₑ": 2.9, "effective_density_of_conduction_states_at_300_K_per_cm3": 1.2e+20, "conduction_bottom_at": "near k = (0.6, 0, −0.48)", "distance_to_the_next_conduction_band_of_its_spin_eV": 0.0, "distance_to_the_conduction_bottom_of_the_other_spin_eV": 0.17, "hole_mass_mₑ": 47, "hole_masses_by_direction_mₑ": {"along b": 32, "at 2° from a": 35, "at 2° from the normal to the ab plane": "over 50"}, "hole_density_of_states_mass_mₑ": 13, "effective_density_of_valence_states_at_300_K_per_cm3": 1.2e+21, "valence_top_at": "zone-boundary point k = (0, 0, 0.5)", "distance_to_the_next_valence_band_of_its_spin_eV": 0.0, "distance_to_the_valence_top_of_the_other_spin_eV": 0.96}, "structure": {"cell": {"a": 7.041, "b": 12.154, "c": 7.745, "beta": 107.51}, "sites": [["Tl", "2a", 0, 0, 0], ["Tl", "4g", 0, 0.3304, 0], ["Ce", "4h", 0, 0.1664, 0.5], ["Sc", "2d", 0, 0.5, 0.5], ["S", "4i", 0.2578, 0, 0.7057], ["S", "8j", 0.2211, 0.3452, 0.6982]], "relaxed_in": "r²SCAN+rVV10", "starting_structure": "a calculated one from the Alexandria database"}, "ground_state": {"method": "r²SCAN+rVV10", "program": "dft", "energy_above_hull_meV_per_atom": 19, "magnetic_order": "ferromagnetic", "kind_of_order_is_decided_in_this_method": false}, "notes_on_the_results": {"notes": ["Holes, whose edge lies at the zone-boundary point k = (0, 0, 0.5): 31.5 mₑ along b, 34.7 at 2° from a and 300 at 2° from the normal to the ab plane, with a harmonic mean of 46.9. Their density-of-states mass, that of one band with both spins which would hold as many carriers as all their valleys do, is 13.1 mₑ. At the edge's own wavevector, the next band of its spin lies 0.10 eV lower. Among the states within 0.1 eV of the edge, that vertical distance falls to zero. The other spin's edge lies about 0.96 eV lower.", "HSE06 puts the valence top in the other spin, so the holes' masses may differ from these.", "The gap of these bands, 0.68 eV, is well under HSE06's, 2.08, so their edges may be other states than the real ones, or have other shapes.", "The conduction band may be cerium's 4f, which r²SCAN misplaces.", "The remaining notes are on the crystal's structure and ground state.", "One compound that might be among its lowest competing phases, Ce₃ScS₆ (structure by analogy, space group Pnnm, with 40 atoms in its primitive cell), went uncalculated, so the energy above the hull may be too low.", "The magnetic order is undecided, since the lowest states are too close to rank with confidence.", "The magnetic order is in doubt, since the runs that ranked the orders may have filled the orbitals differently."], "on_the_method": {"known_error": "We have no test on magnets or on bands as narrow as its electrons' and holes', whose masses depend strongly on the functional, and whose real carriers often hop as small polarons."}}, "run_times": {"this_property": ["r²SCAN+rVV10 single point with band energies, 6 runs (12 atoms, 135 k-points, spin-polarised): from 7.4 min (bands at 287 k-points) to 8.9 min (bands at 320 k-points) on 16 vCPUs (Intel Xeon), summing to 48 min.", "BoltzTraP2, band interpolation and Boltzmann transport (12 atoms, 13 bands, 375 irreducible k-points): 10 s on 4 vCPUs (AMD EPYC).", "Together these used 13 vCPU-hours."]}}